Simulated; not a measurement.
{"fragment": "CC(CF3)O", "formula": "C3OF3", "face": "Ru(0001)", "about": "Part of a network of reactions for the thermal atomic layer deposition of Ru on itself. The slab was cut from the crystal at rev-vdW-DF2's lattice (a = 2.711, c = 4.276 Å), and is 6.4 Å thick, with its lowest 50% of atoms held. In rev-vdW-DF2's tests of this slab with Cl, CO and an adatom, a finer k-mesh than the energies' moved an energy of adsorption by up to 0.01 eV (0.5%), a wider cell (where the site was the same) by 0.01 eV (0.6%), and more held layers by 0.07 eV (3.3%), where the percentages are of those energies' mean size.", "method": "Plane-wave PAW DFT. rev-vdW-DF2 made the structures and vibrations, from starts that learned potentials proposed, and r²SCAN+rVV10, optB88-vdW and RPBE are single points on those structures. optB88-vdW is close kin to rev-vdW-DF2, so their agreement shows little, and RPBE has no dispersion, so it binds large fragments too weakly. A star marks what is adsorbed. Each fragment is alone in its cell on a clean face, where a film that grows is crowded and rough. Energies are electronic, with no zero-point energy unless they say so. The slab is Ru64, with its lowest 32 atoms held, in a cell of 1.02 nm² by 25 Å, with a dipole correction. Its k-mesh is 2×2 shifted for structures and 3×3 shifted for energies, which are extrapolated from a Gaussian smearing of 0.2 eV. Each energy had a search for lower electronic states. rev-vdW-DF2's also tested for a magnet, and the other methods have spin only where it found one. Free molecules and solids were relaxed in rev-vdW-DF2 too, in cells and meshes of their own, and each method has one cutoff for them and the slab. Atoms count as bonded within 1.22 times the sum of their covalent radii plus 0.1 Å, and hollows of different stacking aren't told apart. Wavenumbers are with the slab held still, so by the reduced mass the stretch of a bond to one of its atoms is too low, by up to about half where that atom is much the lighter.", "search": "The learned potential PET-MAD relaxed 112 starts, which were made by docking it at random sites. It then tried 96 changes to the lowest. Another learned potential relaxed 144 more starts. DFT relaxed 4 of the proposed structures.", "known_errors": ["Against 9 binding energies of H, O and small molecules on Ru, Rh and Ir, derived from measurements, the mean absolute error was 0.33 eV (29% of the mean size) in rev-vdW-DF2, 0.49 (43%) in r²SCAN+rVV10, 0.33 (29%) in optB88-vdW and 0.29 (25%) in RPBE. In rev-vdW-DF2, all of them were too strong. RPBE's error is mostly that of NH₃ and two alkanes, which it binds too weakly or not at all. In rev-vdW-DF2, 7 differences between them of over 0.2 eV (0.61 on average) were 25% off, and 100% had the right sign. So rev-vdW-DF2 missed our pass mark (0.2 eV and 25%, with differences under 50% off and 85% right in sign). Trends between faces are barely tested. No measured case had a halogen, a precursor or a large ligand, or was on Mo or a compound.", "A random 75 early fragments were searched again, about three times as hard and from another seed. In rev-vdW-DF2 that found a state over 0.1 eV lower (3% of a mean formation energy) in 6 of them, by at most 0.8 eV. The larger ones among them had had about 50 to 65 starts on PET-MAD, where later ones have 112."], "first_starts_that_became_something_else_on_PET-MAD": {"cyclo[C(CF3)CO]*": 2}, "formation_energy_eV": {"reaction": "3 CH4(g) + H2O(g) + 3 HF(g) → CC(CF3)O* + 8.5 H2(g)", "rev-vdW-DF2": 4.68, "r²SCAN+rVV10": 4.94, "optB88-vdW": 4.59, "RPBE": 6.43, "range": "1.84 eV, 36% of their mean size (0.35 eV without RPBE)", "signs": "agree"}, "in_rev-vdW-DF2": {"bonded": "C to 3 Ru; C to 1 Ru; O to 1 Ru", "bonds_to_the_slab_Å": {"C1–Ru(s)": [2.01, 2.03, 2.07], "C2–Ru(s)": [2.2], "O3–Ru(s)": [2.07]}, "own_bonds_Å": {"C1–C2": 1.45, "C2–O3": 1.35, "C2–C4": 1.52, "C4–F5": 1.35, "C4–F6": 1.35, "C4–F7": 1.36}, "bader_charge_e": -1.06, "bader_charges_e": {"C1": -0.51, "C2": 0.56, "O3": -0.98, "C4": 1.76, "F5": -0.61, "F6": -0.64, "F7": -0.63}, "work_function_eV": {"clean": 5.3, "with_it": 5.81}, "d_band_centre_of_the_bonded_atoms_when_clean_eV": -1.46, "largest_move_of_a_slab_atom_Å": 0.13, "wavenumbers_cm-1": "43 51 57 135 180 213 248 369 434 457 493 526 602 618 661 775 1058 1075 1085 1123 1250", "poses_and_their_eV_above_it_on_the_structures_mesh": [["C to 3 Ru; C to 1 Ru; O to 1 Ru", 0.0], ["C to 3 Ru; C to 1 Ru; O to 2 Ru", 0.08], ["C to 3 Ru; C to 1 Ru; O to 1 Ru", 0.23], ["C to 3 Ru; O to 1 Ru", 0.28]], "structure_Å": "C1 0.00 0.00 1.24; C2 -0.51 1.12 2.02; O3 -1.82 1.41 2.03; C4 0.24 1.66 3.23; F5 -0.23 1.10 4.37; F6 1.57 1.41 3.16; F7 0.08 3.01 3.35; Ru(s) -1.34 -0.87 0.03; Ru(s) 0.12 1.64 -0.02; Ru(s) 1.49 -0.79 0.12; Ru(s) -2.57 1.56 0.11"}, "run_times": ["a search for a fragment's poses with the learned potential PET-MAD (71 atoms): 706 s on 16 vCPUs (Intel Xeon).", "relaxations with a learned potential, and not DFT (71 atoms): 20 s on one shared H100.", "rev-vdW-DF2 relaxation of a slab, 5 runs (64 to 71 atoms): 29 to 216 s each on 16 vCPUs (AMD EPYC, Intel Xeon).", "rev-vdW-DF2 single point on a slab, with a search for lower electronic states, 4 runs (64 to 71 atoms): 18 to 319 s each on 16 vCPUs (AMD EPYC).", "r²SCAN+rVV10 single point on a slab, with a search for lower electronic states, 2 runs (64 to 71 atoms): 115 to 528 s each on 16 vCPUs (AMD EPYC, Intel Xeon).", "optB88-vdW single point on a slab, with a search for lower electronic states, 2 runs (64 to 71 atoms): 35 to 87 s each on 16 vCPUs (AMD EPYC, Intel Xeon).", "RPBE single point on a slab, with a search for lower electronic states, 2 runs (64 to 71 atoms): 31 to 36 s each on 16 vCPUs (AMD EPYC).", "rev-vdW-DF2 force constants of an adsorbate by finite differences in the DFT code, 2 runs (71 atoms): 365 to 762 s each on 16 vCPUs (Intel Xeon)."]}